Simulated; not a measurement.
{"formula": "Co2NbSn", "space_group": "Fm-3m", "property": "surface energy and work function", "of": {"face": "(1 1 0)", "termination": "Co2NbSn, with Co2NbSn at 2.18 Å beneath it as cut"}, "method": {"name": "r²SCAN on a slab", "program": "dft", "known_error": "In our r²SCAN tests on four faces of Fe and Ni, work functions were 0.25 to 1.0 eV too low, and Fe's mean surface energy matched measurement; other magnets' are untested."}, "notes": ["The slab was started in the crystal's magnetic order, and no other was tried at the face.", "The surface stress is rough: in our test on one face of a metal, it went from 0.8 to 1.9 N/m with the mesh and the thickness.", "The moments are sizes, for each element's outermost atoms, however deep those lie. Each is within a sphere whose radius is about 0.4 of its atom's shortest bond, so a change in that bond at the face changes the value by that alone.", "The cut breaks 14.9 Co–Co (3.08 Å), 14.9 Co–Nb (2.67 Å), 14.9 Co–Sn (2.67 Å) and 14.9 Nb–Sn (3.08 Å) bonds per nm², for the two new faces together.", "The slab is bare and stoichiometric. A learned potential (PET-OMat) chose its cut and starting positions, from which r²SCAN relaxed it. A reconstruction may have been missed, and no other thickness was tried.", "The values leave out spin–orbit coupling.", "The remaining notes are on the crystal's structure and ground state.", "r²SCAN puts the magnetic metals Cr, Fe and Co too low in energy beside many of their compounds, so one that has been made can seem unstable, most of all where that element is among its competing phases.", "r²SCAN can give a metal moments that are too large, or that the real one lacks, and can choose the wrong order."], "caution": "Some of these results are doubtful; see the notes after them.", "values": {"surface_energy_J_per_m2": 1.7, "work_function_eV": 4.65, "tensile_surface_stress_averaged_over_directions_N_per_m": 4.0, "outer_atoms_move_out_from_slab_middle_A": {"Co": -0.17, "Nb": -0.11, "Sn": 0.3}, "moment_within_spheres_of_topmost_atoms_μB": {"Co": 1.35}, "their_moment_within_spheres_in_the_crystal_μB": {"Co": 1.45}}, "structure": {"cell": {"a": 6.161}, "sites": [["Co", "8c", 0.25, 0.25, 0.25], ["Nb", "4a", 0, 0, 0], ["Sn", "4b", 0.5, 0.5, 0.5]], "relaxed_in": "r²SCAN", "starting_structure": "a measured one from the Crystallography Open Database", "slab": {"atoms": 20, "thickness_A": 10.9, "surface_cell": {"a": 4.36, "b": 6.16, "gamma": 90.0}}}, "ground_state": {"method": "r²SCAN", "program": "dft", "energy_above_hull_meV_per_atom": 95, "magnetic_order": "ferromagnetic"}, "notes_on_the_results": {"notes": ["Those differ slightly, which adds to the error of any difference between the runs, and can by itself fail a check."]}, "run_times": {"this_property": ["The learned potential PET-OMat, first guess at the structure, which DFT may not use (4 atoms): 10 s on 4 vCPUs (Intel Xeon).", "The learned potential PET-OMat, screening and relaxations of candidate slabs, 3 runs (at most 96 atoms): from 24 s (1 face) to 1.9 min (8 faces) on 16 vCPUs (AMD EPYC), summing to 2.8 min.", "r²SCAN relaxation in a fixed cell, 4 runs (spin-polarised, cell with vacuum): from 31 s (16 atoms, 81 k-points, 5 steps) to 2.1 min (32 atoms, 36 k-points, 6 steps) on 16 vCPUs (AMD EPYC), summing to 5.0 min.", "r²SCAN single point, 8 runs (spin-polarised): from 19 s (12 atoms, 169 k-points, cell with vacuum) to 1.8 min (32 atoms, 81 k-points, cell with vacuum) on 16 vCPUs (AMD EPYC), summing to 8.6 min.", "r²SCAN single point, 2 runs (4 atoms, spin-polarised): 54 s (3,211 k-points) and 60 s (3,718 k-points) on 4 vCPUs (AMD EPYC).", "r²SCAN single point (4 atoms, 3,510 k-points, spin-polarised): 67 s on 4 vCPUs (AMD EPYC 9R45).", "r²SCAN relaxation in a fixed cell, 2 runs (spin-polarised, cell with vacuum): 3.9 min (12 atoms, 81 k-points, 4 steps) and 17 min (24 atoms, 45 k-points, 6 steps) on 16 vCPUs (AMD EPYC).", "Together these used 10 vCPU-hours.", "These runs were for 6 cuts of its faces together."]}}